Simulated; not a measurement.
{"formula": "Ba2Hf3S8", "space_group": "C2/m", "property": "effective masses", "method": {"name": "r²SCAN+rVV10 without spin–orbit coupling or phonons, as the bare bands' conductivity masses, averaged over each edge's carriers at 300 K", "program": "The DFT code and BoltzTraP2 26.3.1", "known_error": "In our tests against HSE06 with spin–orbit coupling, r²SCAN's mean masses were 8% off for the electrons of 12 semiconductors and 13% off for the holes of nine, which were mostly too light."}, "notes": ["A carrier's mass is the harmonic mean over directions.", "The distance to the next band is the least at one k-point, among the states within 0.1 eV of the edge.", "Coordinates of k are in the reciprocal axes of the conventional cell.", "The remaining notes are on the crystal's structure and ground state.", "The gap in r²SCAN+rVV10 is typically 20 to 30% too narrow, by our tests."], "structure": {"cell": {"a": 14.876, "b": 7.57, "c": 6.53, "beta": 108.08}, "sites": [["Ba", "4i", 0.2631, 0, 0.8274], ["Hf", "2a", 0, 0, 0], ["Hf", "4h", 0, 0.2617, 0.5], ["S", "4i", 0.0983, 0, 0.3969], ["S", "4i", 0.3909, 0, 0.5355], ["S", "8j", 0.0987, 0.2317, 0.8921]], "relaxed_in": "r²SCAN+rVV10", "starting_structure": "a calculated one from the Alexandria database"}, "values": {"electron_mass_mₑ": 0.85, "electron_masses_by_direction_mₑ": {"along b": 0.46, "at 9° from c": 1.2, "at 9° from the normal to the bc plane": 1.8}, "electron_density_of_states_mass_mₑ": 1.7, "effective_density_of_conduction_states_at_300_K_per_cm3": 5.4e+19, "conduction_bottom_at": "near k = (0.05, 0.13, 0.48)", "distance_to_the_next_conduction_band_eV": 0.05, "hole_mass_mₑ": 1.8, "hole_masses_by_direction_mₑ": {"along b": 1.1, "at 3° from c": 1.5, "at 3° from the normal to the bc plane": 11}, "hole_density_of_states_mass_mₑ": 3.5, "effective_density_of_valence_states_at_300_K_per_cm3": 1.7e+20, "valence_top_at": "zone-boundary point k = (0.5, 0.5, −0.5)", "distance_to_the_next_valence_band_eV": 0.04}, "ground_state": {"method": "r²SCAN+rVV10", "program": "dft", "energy_above_hull_meV_per_atom": 54, "magnetic_order": "none"}, "run_times": {"this_property": ["r²SCAN+rVV10 single point with band energies, 6 runs (13 atoms, 30 k-points): from 10 s (bands at 46 k-points) to 39 s (bands at 320 k-points) on 16 vCPUs (AMD EPYC), summing to 2.0 min.", "r²SCAN+rVV10 single point with band energies (13 atoms, 30 k-points, bands at 1 k-point): 9 s on 4 vCPUs (AMD EPYC).", "BoltzTraP2, band interpolation and Boltzmann transport (13 atoms, 6 bands, 812 irreducible k-points): 27 s on 4 vCPUs (AMD EPYC).", "Together these used 35 vCPU-minutes."]}}